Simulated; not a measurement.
{"formula": "Ba2CoRhGa6", "space_group": "R-3m", "property": "surface energy and work function", "of": {"face": "(1 0 -1 1)", "terminations": ["Rh, with Ga at 0.93 Å beneath it as cut", "Ga, with 2 Ga at 0.42 Å beneath it as cut"]}, "method": {"name": "r²SCAN on a slab", "program": "dft", "known_error": "In our r²SCAN tests on four faces of Fe and Ni, work functions were 0.25 to 1.0 eV too low, and Fe's mean surface energy matched measurement; other magnets' are untested."}, "notes": ["The slab was started in the crystal's magnetic order, and no other was tried at the face.", "The surface stress is rough: in our test on one face of a metal, it went from 0.8 to 1.9 N/m with the mesh and the thickness.", "The moments are sizes, for each element's outermost atoms, however deep those lie. Each is within a sphere whose radius is about 0.4 of its atom's shortest bond, so a change in that bond at the face changes the value by that alone.", "The cut breaks 15.1 Ba–Ga (3.44 to 3.52 Å), 10.1 Ga–Ga (2.77 Å), 7.6 Rh–Ga (2.51 to 2.52 Å) and 2.5 Ba–Ba (4.04 Å) bonds per nm², for the two new faces together.", "The slab's two sides differ, so its energy and stress are their means, and any pair of numbers is in the order of the terminations.", "The slab is bare and stoichiometric. A learned potential (PET-OMat) chose its cut and starting positions, from which r²SCAN relaxed it, with its middle held. A reconstruction may have been missed, and no other thickness was tried.", "The remaining notes are on the crystal's structure and ground state.", "r²SCAN puts the magnetic metals Cr, Fe and Co too low in energy beside many of their compounds, so one that has been made can seem unstable, most of all where that element is among its competing phases.", "r²SCAN can give a metal moments that are too large, or that the real one lacks, and can choose the wrong order."], "caution": "Some of these results are doubtful; see the notes after them.", "structure": {"cell": {"a": 6.459, "c": 17.547}, "sites": [["Ba", "6c", 0, 0, 0.2108], ["Co", "3a", 0, 0, 0], ["Rh", "3b", 0, 0, 0.5], ["Ga", "18h", 0.1429, 0.8571, 0.6107]], "relaxed_in": "r²SCAN", "starting_structure": "a calculated one from the Alexandria database", "slab": {"atoms": 40, "thickness_A": 10.7, "surface_cell": {"a": 6.94, "b": 11.47, "gamma": 85.4}}}, "values": {"mean_surface_energy_J_per_m2": 1.0, "work_function_eV": [3.7, 3.31], "mean_tensile_surface_stress_averaged_over_directions_N_per_m": 0.4, "outer_atoms_move_out_from_slab_middle_A": [{"Rh": -0.49}, {"Ga": 0.26}], "moment_within_spheres_of_topmost_atoms_μB": [{"Co": 1.03}, {"Co": 1.19}], "their_moment_within_spheres_in_the_crystal_μB": [{"Co": 0.83}, {"Co": 0.83}]}, "ground_state": {"method": "r²SCAN", "program": "dft", "energy_above_hull_meV_per_atom": 33, "magnetic_order": "antiferromagnetic"}, "notes_on_the_results": {"notes": ["Another cut of this face, which the learned potential puts about as low or lower, wasn't calculated to the end or failed a check."]}, "run_times": {"this_property": ["The learned potential PET-OMat, first guess at the structure, which DFT may not use (20 atoms): 10 s on 4 vCPUs (AMD EPYC).", "The learned potential PET-OMat, screening and relaxations of candidate slabs, 4 runs: from 83 s (at most 96 atoms, 1 face) to 3.7 min (at most 96 atoms, 9 faces) on 16 vCPUs, summing to 9.5 min.", "r²SCAN relaxation in a fixed cell, 4 runs (spin-polarised, cell with vacuum): from 4.2 min (40 atoms, 24 k-points, 7 steps) to 14 min (40 atoms, 24 k-points, 10 steps) on 16 vCPUs, summing to 35 min.", "r²SCAN relaxation in a fixed cell, 3 runs (80 atoms, 12 k-points, spin-polarised, cell with vacuum): from 13 min (10 steps) to 37 min (9 steps) on 32 vCPUs, summing to 75 min.", "r²SCAN single point, 12 runs (spin-polarised): from 58 s (20 atoms, 540 k-points) to 28 min (80 atoms, 20 k-points, cell with vacuum) on 16 vCPUs, summing to 82 min.", "Together these used 74 vCPU-hours.", "These runs were for 6 cuts of its faces together."]}}